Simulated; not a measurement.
{"formula": "AuRu(SO4)2", "space_group": "P-1", "property": "band gap and magnetic moments under pressure", "method": {"name": "r²SCAN, from cells of slightly less and more volume with the shape and atoms relaxed, at 0 K", "program": "dft", "known_error": "In our tests of r²SCAN on nine mostly stiff crystals without moments, the gap's dE/d ln V was on average 1.0 eV from the measured one and its dE/dP 7 meV per GPa, though a soft crystal's error per GPa can be many times that, and those tests say nothing of a magnet's slopes."}, "notes": ["The slopes leave out spin–orbit coupling, which can change them.", "The remaining notes are on the crystal's structure and ground state.", "The magnetic orders were compared without spin–orbit coupling, which is strong on Ru, and can change which is lowest.", "r²SCAN can choose the wrong magnetic order, or give one to a crystal that really has none."], "caution": "The crystal's structure or ground state is in some doubt; see the notes after the results.", "structure": {"cell": {"a": 4.834, "b": 4.847, "c": 7.838, "alpha": 89.29, "beta": 83.95, "gamma": 65.1}, "sites": [["Au", "1a", 0, 0, 0], ["Ru", "1g", 0, 0.5, 0.5], ["S", "2i", 0.4021, 0.8512, 0.3053], ["O", "2i", 0.2562, 0.748, 0.4498], ["O", "2i", 0.2586, 0.2806, 0.6883], ["O", "2i", 0.287, 0.1898, 0.3173], ["O", "2i", 0.3605, 0.7591, 0.1345]], "relaxed_in": "r²SCAN", "starting_structure": "a calculated one from the Alexandria database"}, "values": {"gap_slope_with_pressure_meV_per_GPa": null, "gap_slope_with_log_volume_eV": null, "least_direct_gap_slope_with_log_volume_eV": null, "log_moment_slope_with_log_volume": null, "hydrostatic_bulk_modulus_GPa": null}, "ground_state": {"method": "r²SCAN", "program": "dft", "energy_above_hull_meV_per_atom": 33, "band_gap_eV": 0.76, "band_gap_with_spin_orbit_eV": 0.75, "magnetic_order": "antiferromagnetic"}, "notes_on_the_results": {"notes": ["Under pressure the cell's shape doesn't follow smoothly, so the numbers that follow may be far off, and don't count as results. With 2% less and more volume (steps of 0.02 in ln V), and the shape and atoms relaxed, in the same magnetic order, the pressure changes by +0.47 and −0.37 GPa, which is a bulk modulus of 21.0 GPa. Each 1% of volume changes a by 0.16%, b by 0.10% and c by 0.67%, and the angles too. The r²SCAN gap changes by −6 meV when squeezed and by −1 meV when stretched, so dE/d ln V is 0.13 eV and dE/dP is −6.1 meV per GPa. The gap stays direct, so the least direct gap has nearly the same slope. The integral of the spin density's size, which is 0.09 μB per atom, changes by +0.10% when squeezed and by −0.04% when stretched, so d ln m/d ln V is −0.03.", "The remaining notes are on the crystal's structure and ground state.", "The crystal's relaxation began in space group C2/m with 12 atoms in the primitive cell, and didn't keep that symmetry.", "Without a U, the gap in r²SCAN of a compound with moments on an open d shell can be several times too narrow."]}, "run_times": {"this_property": ["r²SCAN relaxation in a fixed cell, 11 runs (24 atoms, 120 k-points, spin-polarised): from 75 s (3 steps) to 3.0 min (5 steps) on 16 vCPUs (AMD EPYC), summing to 24 min.", "r²SCAN single point with band energies, 3 runs (24 atoms, 120 k-points, bands at 68 k-points, spin-polarised): 35 to 41 s each on 16 vCPUs (AMD EPYC), summing to 1.9 min.", "Together these used 6.8 vCPU-hours."]}}